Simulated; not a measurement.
{"formula": "AuOCl", "space_group": "R-3", "property": "electric field gradients and quadrupole couplings", "method": {"name": "r²SCAN", "program": "dft", "known_error": "These runs use's own PAW data, which differ from the ground state's."}, "notes": ["The gradients are for atoms at rest. Vzz is the tensor's principal value of largest size. A coupling is the size of eQVzz/h, for the isotope's tabulated quadrupole moment Q (Stone, IAEA, INDC(NDS)-0833, 2021).", "Spin–orbit coupling is left out, which can move the gradients at and beside Au. In our tests it moved some heavy elements' by next to nothing, and Bi's in Bi₂Se₃ by over half.", "The remaining notes are on the crystal's structure and ground state.", "In our tests on compounds of Rh, Ir, Pd, Pt or Au with oxygen or a halogen, the gap in r²SCAN was typically 30 to 50% narrower than HSE06's, which may itself be too wide."], "values": {"sites": {"Au": {"Vzz_1e21_V_per_m2": 6.91, "asymmetry": 0.42, "Vzz_axis": "at 34° to its shortest bond (to O)", "isotope": "197Au", "quadrupole_coupling_size_MHz": 91.4, "highest_NQR_line_MHz": 47.0}, "O": {"Vzz_1e21_V_per_m2": -11.8, "asymmetry": 0.31, "isotope": "17O", "quadrupole_coupling_size_MHz": 7.3, "highest_NQR_line_MHz": 2.15}, "Cl": {"Vzz_1e21_V_per_m2": 31.0, "asymmetry": 0.06, "isotope": "35Cl", "quadrupole_coupling_size_MHz": 61.3, "highest_NQR_line_MHz": 30.7}}}, "structure": {"cell": {"a": 13.684, "c": 6.468}, "sites": [["Au", "18f", 0.0588, 0.4698, 0.1733], ["O", "18f", 0.0118, 0.5857, 0.1165], ["Cl", "18f", 0.0681, 0.1822, 0.8009]], "relaxed_in": "r²SCAN", "starting_structure": "a measured one from the Crystallography Open Database"}, "ground_state": {"method": "r²SCAN", "program": "dft", "energy_above_hull_meV_per_atom": 0, "magnetic_order": "none"}, "notes_on_the_results": {"notes": ["By Löwdin's projections in the DFT code, Au's d orbitals hold 9.06 electrons, and dxy + dx²−y² − (dxz + dyz)/2 − dz² is +0.24, with z along the axis of Vzz. These counts move charge from anions to cations, so they compare only between sites with like neighbours, and to about 0.03 electron. A positive imbalance makes Vzz more positive, but uneven p orbitals, which aren't counted, often outweigh it.", "The gradient at Au is less sure than the known error says. Those of linear gold(I) were 11 to 38% too small, and those of square-planar gold(III) up to 1.9 mm/s off, most of all where the measured one is near zero."]}, "run_times": {"this_property": ["r²SCAN single point with electric field gradients (18 atoms, 128 k-points): 19 s on 4 vCPUs (Intel Xeon).", "r²SCAN single point (18 atoms, 128 k-points): 10 s on 16 vCPUs (AMD EPYC).", "Together these used 3.9 vCPU-minutes."]}}